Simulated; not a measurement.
{"formula": "MgPdRh2O6", "space_group": "Cmmm", "property": "optical response and colour of a metal", "method": {"name": "r²SCAN", "program": "dft", "known_error": "In our tests on 21 metals, its reflectance near 633 nm missed the measured one by 4 percentage points in the median, but by 19 to 28 in copper, TiN and AuAl₂, and in an earlier test by 38 in VN."}, "notes": ["The spectrum is that of independent particles, without local fields or spin–orbit coupling. The free electrons' damping isn't calculated, but taken as 0.1 eV. The transitions between bands are smeared by 0.1 eV, and their lifetimes, which would smooth peaks and dips, are left out.", "A reflectance is a flat surface's at normal incidence, and the colour is that of its mirror reflection in daylight. They and ε are means over polarisations. The film is free-standing and has that mean ε, and the sunlight is AM1.5G. The sphere is far smaller than the wavelength, and a value for a range is a mean over photon energy.", "These are the figures of the magnetic order that is given, and can change much with that order. The plasma energy and colour can be far off if the moments are false.", "The lowest plasmon is taken as the first energy at which ε₁ rises through zero with an ε₂ under 2, or under 5 if that zero is sharp. The strongest peak of energy loss can lie far higher. Over 8 eV ε₁ often grazes zero, so the plasmon can be many eV wide, and another zero could have counted. Its energy hasn't been tested against measurement.", "The remaining notes are on the crystal's structure and ground state.", "Without a U, r²SCAN can turn an insulating oxide or halide with moments into a metal.", "r²SCAN can give a metal moments that are too large, or that the real one lacks, and can choose the wrong order."], "caution": "The crystal's structure or ground state is in some doubt; see the notes after the results.", "structure": {"cell": {"a": 7.107, "b": 9.916, "c": 3.11}, "sites": [["Mg", "2a", 0, 0, 0], ["Pd", "2b", 0.5, 0, 0], ["Rh", "4f", 0.25, 0.25, 0.5], ["O", "4j", 0, 0.1523, 0.5], ["O", "8p", 0.2018, 0.3683, 0]], "relaxed_in": "r²SCAN", "starting_structure": "a calculated one from the Open Quantum Materials Database"}, "values": {"unscreened_plasma_energy_of_free_electrons_eV": 1.75, "least_unscreened_plasma_energy_over_polarisations_eV": 1.14, "polarisation_of_plasmon_and_onset": "along c", "lowest_plasmon_eV": 9.52, "interband_onset_eV": null, "reflectance_percent": {"450 nm": 33, "550 nm": 28, "633 nm": 24, "650 nm": 24}, "permittivity_at_633_nm": {"ε1": 7.7, "ε2": 2.8}, "interband_ε2": {"0.5 eV": 19, "0.75 eV": 12, "1 eV": 4.8, "1.25 eV": 3.8, "1.5 eV": 3.2, "2 eV": 2.8, "3 eV": 7.7, "5 eV": 6.9}, "colour_CIELAB": {"L*": 60, "a*": -4, "b*": -7, "C*": 8}, "sunlight_absorbed_by_an_opaque_piece_percent": 71, "daylight_through_a_10_nm_film_percent": 61, "width_of_hyperbolic_range_eV": 0.0, "absorption_of_a_small_sphere_in_water_um2_per_um3": {"400 to 700 nm": 7.9, "700 to 1350 nm": 8.3}, "mean_interband_ε2_from_800_to_2500_nm": 7.5}, "ground_state": {"method": "r²SCAN", "program": "dft", "energy_above_hull_meV_per_atom": 60, "magnetic_order": "ferromagnetic"}, "notes_on_the_results": {"notes": ["The free electrons' plasma energy is 1.75 eV (1.6 along a, 1.1 along b and 2.3 along c). The plasmon is given for light polarised along c, where the crystal conducts best. That polarisation's ε₁ first rises through zero at 1.14 eV, but with an ε₂ of 3.6 that is too damped to count as a plasmon. With such a loss a zero counts only if its width is under a fifth of its energy, and this one's width is 0.25 eV, which depends on the assumed damping. The lowest zero that is sharp, or has little loss, is the plasmon at 9.52 eV. By axis, the lowest plasmons are: 1.06 eV along a, none under 8 eV (a zero at 0.18 eV is too damped) along b and none under 8 eV (a zero at 1.14 eV is too damped) along c.", "Up to 8 eV, the mean ε₂ of the transitions between bands has local peaks of 11 at 3.8 eV and 5.2 at 6.6 eV. For light polarised along c, the ε₂ of the transitions between bands is already over 1 at 0.3 eV, the lowest energy that is looked at, so no onset is given. A clear window, in which it stays under 1 just above the plasmon, is looked for only where the plasmon lies under 5 eV.", "Between 0.5 and 5 eV, a small sphere of it in water absorbs with its most prominent peak at 1.00 eV, where its cross-section for each volume is 15 μm² per μm³ and ε is −1.6 + 3.3i for the polarisation that absorbs most. By 5 eV that cross-section has risen further, to 46. The sphere's plasmon needs ε₁ near −3.5 and a small ε₂.", "From 5.16 eV to 7.90 eV, ε₁ is negative for one polarisation and positive for another, and that is the widest of several such stretches. But to count as hyperbolic it has to be larger in size than ε₂ in both, and no such range is 0.05 eV wide. Within that stretch it comes nearest at 7.23 eV, where ε is −0.97 + 3.8i along a, 1.4 + 5.5i along b and −0.44 + 4.9i along c.", "The remaining notes are on the crystal's structure and ground state.", "The ground state leaves out spin–orbit coupling, which is strong on Rh, and can change or remove the moments, and with them the order and any gap."]}, "run_times": {"this_property": ["r²SCAN single point with independent-particle optics (10 atoms, 832 k-points, 208-point k-mesh for the optics, 102 bands, k·p interpolation between the k-points, spin-polarised): 34 s on 16 vCPUs (AMD EPYC)."]}}